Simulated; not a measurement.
{"title": "First ligand exchange, on GaN(0001), with OH on three in four of the top Ga atoms and H₂O on the rest: TiCl₄ binds at O–H and loses Cl as HCl", "sort": "first ligand exchange", "process": "Steps of this sort occur in a precursor's half-cycle of atomic layer deposition. These molecules and this surface are one of many combinations that were calculated for comparison, and need not be a working process.", "equation": "O–H* + TiCl₄ → O–TiCl₃* + HCl", "notation": "A star marks what is bound to the surface.", "surface": "GaN(0001), with OH on three in four of the top Ga atoms and H₂O on the rest", "molecules": ["TiCl₄, titanium tetrachloride", "HCl, hydrogen chloride"], "series": [{"series": "on several surfaces: TiCl₄ binds at X–H and loses Cl as HCl", "what_changes": "the surface", "here": "GaN(0001), with OH on three in four of the top Ga atoms and H₂O on the rest"}, {"series": "on GaN(0001), with OH on three in four of the top Ga atoms and H₂O on the rest: MCl₄ binds at O–H and loses Cl as HCl", "what_changes": "the central atom M", "here": "Ti"}, {"series": "on GaN(0001), with OH on three in four of the top Ga atoms and H₂O on the rest: TiL₄ binds at O–H and loses L as HL", "what_changes": "the ligand L", "here": "Cl"}], "method": {"slab": "The slab was cut from the bulk crystal, with 4 bilayers, and H on three in four of the back's N atoms, which fills its bands. The lowest 2 bilayers and those H are held. The top's arrangement is the lowest in DFT of several that annealing with the learned potential PET-MAD-S proposed. The cell has r²SCAN+rVV10's own lattice constants. The slab is undoped, so the field of the crystal's spontaneous polarisation isn't screened by carriers. For this record DFT relaxed all but the 57 held atoms of the slab's 132 (Ga₄₈N₄₈H₂₄O₁₂), in a periodic cell of 11.01 by 11.01 Å at 120° (1.05 nm²) that is 30 Å high.", "dft": "Plane-wave PAW DFT in our DFT code, with a cutoff of 540 eV (around which the plane waves fade out), a 2×2 mesh of k-points shifted from Γ by 0.5 and 0.5 of a step, Gaussian smearing of 0.01 eV and a dipole correction. Each gas is one molecule in a box, at the same cutoff. Structures were converged on r²SCAN+rVV10's own forces, to 0.03 eV/Å unless a doubt says otherwise, by our optimiser, in which a learned potential only chooses the next point. Each energy is then a single point with a search for lower electronic states, magnetic ones included. The values in HSE06-D3(BJ), rev-vdW-DF2, RPBE and ωB97M-V are such single points on r²SCAN+rVV10's structures, and not those methods' own minima or saddles. RPBE has no dispersion term, so can put a state that dispersion binds, as it does a large adsorbed molecule, far too high.", "search": "Paths were searched with the potential PET-MAD (PET-MAD-S 1.6, learned from r²SCAN without spin), with D3(BJ) added. From 32 choices of reacting atoms it relaxed 224 poses with the bonds half made, tried to climb from 43 of them to saddles, and drove the bonds from 52 other starts, and found 2 paths, repeats included. The choices were of these sorts: at an OH₂ bonded to one Ga, with that group's own hydrogen; at an OH bonded to one Ga, with that group's own hydrogen; at an OH₂ bonded to one Ga, with the proton of a neighbour, an OH bonded to one Ga; at an OH bonded to one Ga, with the proton of a neighbour, an OH bonded to one Ga; at an OH₂ bonded to one Ga, with the proton of a neighbour, an OH₂ bonded to one Ga; at an OH bonded to one Ga, with that group's own hydrogen, from a start that also touches an OH₂ bonded to one Ga; at an OH₂ bonded to one Ga, with that group's own hydrogen, from a start that also touches an OH bonded to one Ga. A second learned potential made 168 further searches for saddles and relaxed 200 poses of the adsorbed gas. The path that is given began as the second potential's proposal. 5 of the lowest paths were then tried in DFT. Each saddle has a negative curvature in DFT, and was followed down on both sides. A lower path, or another reaction altogether, may exist. Any barrier between the gas and the path's start wasn't searched for in DFT.", "zero_point_terms": "They are harmonic, from the vibrations of 23 atoms at and around the reacting bonds, with all the others held. Each is for r²SCAN+rVV10's own states, and needn't suit a method whose value is between others.", "warnings": "The optimiser's points go through the program's interface for dynamics, which can warn of a trajectory's energy whenever the search jumps to an unrelated structure. A real change of electronic state at a given structure shows against its single point, and is then listed as a doubt."}, "known_errors": ["This sort of step missed our check against measurements. Against 4 measured apparent activation energies, of silanes with silica's OH and of water with Al–CH₃, with zero-point terms added, r²SCAN+rVV10 was off by 0.27 eV on average (31% of their mean size), and too low in 2. On the same structures the error was 0.26 eV (30%) in HSE06-D3(BJ), 0.28 eV (33%) in rev-vdW-DF2, 0.48 eV (56%) in RPBE. Of 5 differences over 0.3 eV between those cases, r²SCAN+rVV10 had the right sign in 3, and was off by 0.45 eV (55%) on average. One reference was measured in supercritical CO₂, and one is our slope through two measured rates. No barrier of a metal precursor, or on a nitride, was checked. As a rough test of energies, one molecule's ligand exchanges in r²SCAN+rVV10 released this share of a whole cycle's measured heat, which includes the film's condensation: 72% for Al₂O₃.", "In 97 random steps of this kind, searched with one potential, a second search with twice the tries found a path more than 0.1 eV lower, or one with no barrier, in 16, where barriers averaged 0.9 eV. Three slower ones hadn't ended, and neither search can find a mechanism that wasn't among its routes.", "On our structures, mostly of non-metals, VASP's single points repeated 133 of r²SCAN+rVV10's barriers to 0.008 eV on average (1% of their mean size), and 159 reaction energies to 0.012 eV (1%). A finer k-mesh moved such values by under 0.01 eV on average (under 1%), and by 0.17 eV at most.", "Energies are electronic ones, extrapolated to no smearing, with no zero-point, thermal or entropy terms and no spin–orbit coupling. They hold for this slab and coverage, and the slab's size wasn't varied for this case."], "doubts": ["Some of these results are doubtful; see the notes after them."], "reacting_bonds": {"site_and_mechanism": "at an OH bonded to one Ga, with that group's own hydrogen, from a start that also touches an OH₂ bonded to one Ga", "bonds_to_form": ["H107–Cl134", "Ti133–O129"], "bonds_to_break": ["O129–H107"], "pairs_that_the_search_drew_together": ["Ti133–O120"], "bonds_free_to_break_or_stay": ["Ti133–Cl134"]}, "outcome": "Two saddles were found on the path.", "values": [{"quantity": "barrier"}, {"quantity": "saddle's energy from the gas", "definition": "The energy of saddle 1 less that of the reactants apart. It's negative where the saddle lies below the gas's level.", "eV": {"r²SCAN+rVV10": -0.13, "HSE06-D3(BJ)": -0.28, "rev-vdW-DF2": 0.08, "RPBE": 1.23, "ωB97M-V": -0.05}, "agreement": "The slab's 4 methods with dispersion disagree on the sign, and span 0.36 eV, or 277% of r²SCAN+rVV10's value. RPBE, without dispersion, has the opposite sign to r²SCAN+rVV10.", "zero_point_term_to_add_eV": {"r²SCAN+rVV10": -0.04}}, {"quantity": "reverse barrier, out of an earlier well"}, {"quantity": "largest rise"}, {"quantity": "adsorption energy", "definition": "The energy of the adsorbed complex less that of the reactants apart. It's negative where the gas binds. The value includes a change of the surface's own, in which O113–H114, O113–H119, O117–H118 and O120–H130 parted. Only places near the reacting sites were searched.", "eV": {"r²SCAN+rVV10": -1.51, "HSE06-D3(BJ)": -1.77, "rev-vdW-DF2": -1.27, "RPBE": 0.12, "ωB97M-V": -1.44}, "agreement": "The slab's 4 methods with dispersion agree on the sign, and span 0.50 eV, or 33% of r²SCAN+rVV10's value. RPBE, without dispersion, has the opposite sign to r²SCAN+rVV10.", "zero_point_term_to_add_eV": {"r²SCAN+rVV10": -0.01}}, {"quantity": "reaction energy", "definition": "The energy of the products apart less that of the reactants apart. It's negative where the step releases energy. The surface after was relaxed from this path's end, and may not be in its lowest form.", "eV": {"r²SCAN+rVV10": -1.03, "HSE06-D3(BJ)": -1.23, "rev-vdW-DF2": -0.75, "RPBE": 0.22, "ωB97M-V": -1.15}, "agreement": "The slab's 4 methods with dispersion agree on the sign, and span 0.48 eV, or 47% of r²SCAN+rVV10's value. RPBE, without dispersion, has the opposite sign to r²SCAN+rVV10.", "zero_point_term_to_add_eV": {"r²SCAN+rVV10": -0.15}}, {"quantity": "reaction energy to the lowest product found", "definition": "The same equation's energy, to the lowest product of a separate search over sites and conformers, which a learned potential proposed and DFT relaxed. No path to that product was calculated. This case's series take this value. Its route or site, before it relaxed: at an OH bonded to one Ga, with that group's own hydrogen, from a start that also touches an OH₂ bonded to one Ga. In it O120 is bonded to H130, H121 and Ga91; O129 is bonded to Ti133 and Ga95; Ti133 is bonded to O129, O127, O106, Cl135, Cl137 and Cl136.", "eV": {"r²SCAN+rVV10": -1.21, "HSE06-D3(BJ)": -1.42, "rev-vdW-DF2": -0.94, "RPBE": 0.01, "ωB97M-V": -1.33}, "agreement": "The slab's 4 methods with dispersion agree on the sign, and span 0.48 eV, or 40% of r²SCAN+rVV10's value."}, {"quantity": "reaction energy before anything leaves", "definition": "The energy of the path's end less that of the reactants apart.", "eV": {"r²SCAN+rVV10": -1.62, "HSE06-D3(BJ)": -1.83, "rev-vdW-DF2": -1.32, "RPBE": 0.08, "ωB97M-V": -1.66}, "agreement": "The slab's 4 methods with dispersion agree on the sign, and span 0.51 eV, or 31% of r²SCAN+rVV10's value. RPBE, without dispersion, has the opposite sign to r²SCAN+rVV10.", "zero_point_term_to_add_eV": {"r²SCAN+rVV10": -0.1}}, {"quantity": "desorption energy of what leaves", "definition": "The energy of the products apart less that of the path's end. It includes the surface's relaxation afterwards, and no barrier to it was searched for.", "eV": {"r²SCAN+rVV10": 0.59, "HSE06-D3(BJ)": 0.6, "rev-vdW-DF2": 0.57, "RPBE": 0.14, "ωB97M-V": 0.51}, "agreement": "The slab's 4 methods with dispersion agree on the sign, and span 0.09 eV, or 15% of r²SCAN+rVV10's value. RPBE, without dispersion, has the same sign as r²SCAN+rVV10.", "zero_point_term_to_add_eV": {"r²SCAN+rVV10": -0.05}}], "notes": ["Where two minima follow each other on the path, the saddle between them wasn't located. They can differ in conformation or in bonding.", "The first search's path had its top at -0.13 eV from the reactants apart in r²SCAN+rVV10, and a saddle at which none of the step's bonds was clearly changing. So the search was repeated from another seed. That gave a path whose saddles and end reach -0.10 eV, and whose last energy, with any further reactions, is -0.05 eV. It was less sound or not clearly better, so this record gives the first. The first's last energy is -1.03 eV."], "states": {"about": "All of these are r²SCAN+rVV10's, unless a key names another method. An atom's number is its place in the cell, and a bonded neighbour is any atom within about 1.3 times the sum of the covalent radii, which at a saddle can be a mere contact. Energies count from the surface before the step, with any arriving gas far away. An imaginary wavenumber is from DFT's curvature along a direction that the optimiser's model gave, so its size is a lower limit. Stiff vibrations are the harmonic ones above 1300 cm⁻¹, of the atoms around the reacting bonds alone. A slab's gap and edges are those of the whole thin slab at its k-points, surface states and underside included, so they aren't the material's own. Those points omit Γ, so they can overstate even the slab's gap, and serve only to compare states. Where a molecule has no bound empty level, its LUMO is a state of its box. The dipole is the whole cell's, and is positive where its positive end is on top.", "in_order": [{"state": "the surface before the step", "is": "a minimum", "lengths_Å": {"O129–H107": 0.97}, "bonded_neighbours_Å": {"H107": "O129 0.97", "O120": "H121 1.01, H130 1.01, Ga91 1.94", "O129": "H107 0.97, Ga95 1.85"}, "bader_charges_e": {"H107": 0.59, "O120": -1.28, "O129": -1.25}, "gap_eV": {"r²SCAN+rVV10": 3.03, "HSE06-D3(BJ)": 3.76}, "band_edges_from_the_vacuum_eV": {"r²SCAN+rVV10": {"highest_filled": -6.6, "lowest_empty": -3.56}, "HSE06-D3(BJ)": {"highest_filled": -7.2, "lowest_empty": -3.44}}, "dipole_e_Å": -1.27}, {"state": "the arriving gas", "is": "a molecule of TiCl₄", "lengths_Å": {"Ti133–Cl134": 2.17}, "bonded_neighbours_Å": {"Ti133": "Cl137 2.17, Cl134 2.17, Cl135 2.17, Cl136 2.17", "Cl134": "Ti133 2.17"}, "bader_charges_e": {"Ti133": 2.03, "Cl134": -0.51}, "homo_lumo_gap_eV": {"r²SCAN+rVV10": 4.07, "HSE06-D3(BJ)": 5.11}}, {"state": "the adsorbed complex", "is": "a minimum off the path, the lowest that was found with the gas whole, which may lie at another site", "energy_eV": -1.51, "lengths_Å": {"Ti133–Cl134": 2.29, "Ti133–O113": 1.74, "Cl135–H121": 2.1}, "bonded_neighbours_Å": {"O113": "Ti133 1.74, Ga88 1.86", "H121": "O120 0.98", "Ti133": "O113 1.74, Cl136 2.29, Cl134 2.29, Cl137 2.35, Cl135 2.38", "Cl134": "Ti133 2.29", "Cl135": "Ti133 2.38"}, "bader_charges_e": {"O113": -1.16, "H121": 0.61, "Ti133": 2.14, "Cl134": -0.6, "Cl135": -0.64, "sum over the atoms from the gas": -0.33}, "gap_eV": {"r²SCAN+rVV10": 2.63, "HSE06-D3(BJ)": 3.35}, "dipole_e_Å": -2.15, "other_bonds_since_the_reactants": "O109–H118, O113–Ti133, H114–O127, O117–H119 and O129–H130 formed, and O113–H114, O113–H119, O117–H118 and O120–H130 parted"}, {"state": "the path's start", "is": "a minimum", "energy_eV": -0.38, "lengths_Å": {"H107–Cl134": 2.79, "Ti133–O129": 1.95, "O129–H107": 1.02, "Ti133–O120": 3.92, "Ti133–Cl134": 2.41}, "other_bonds_since_the_reactants": "O115–H121 and H123–O131 formed, and O120–H121 and O122–H123 parted"}, {"state": "saddle 1", "is": "a saddle", "energy_eV": -0.13, "lengths_Å": {"H107–Cl134": 2.16, "Ti133–O129": 2.0, "O129–H107": 0.98, "Ti133–O120": 3.67, "Ti133–Cl134": 2.52}, "angles_deg": {"O129–H107–Cl134": 131, "Ti133–Cl134–H107": 57, "H107–O129–Ti133": 92, "Cl134–Ti133–O129": 79}, "imaginary_wavenumber_per_cm": 56, "bonded_neighbours_Å": {"H107": "O129 0.98", "O120": "H130 0.96, Ga91 1.81", "O129": "H107 0.98, Ga95 1.98, Ti133 2.00", "Ti133": "O129 2.00, Cl136 2.19, Cl135 2.19, Cl137 2.25, Cl134 2.52", "Cl134": "Ti133 2.52"}, "bader_charges_e": {"H107": 0.58, "O120": -1.27, "O129": -1.24, "Ti133": 2.12, "Cl134": -0.67}, "gap_eV": {"r²SCAN+rVV10": 2.27, "HSE06-D3(BJ)": 3.4}, "dipole_e_Å": -1.77, "other_bonds_since_the_reactants": "O115–H121 and H123–O131 formed, and O120–H121 and O122–H123 parted"}, {"state": "intermediate 1", "is": "a minimum", "energy_eV": -1.71, "lengths_Å": {"H107–Cl134": 1.93, "Ti133–O129": 2.07, "O129–H107": 1.01, "Ti133–O120": 2.15, "Ti133–Cl134": 4.05}, "bonded_neighbours_Å": {"H107": "O129 1.01", "O120": "H130 0.97, Ga91 1.86, Ti133 2.15", "O129": "H107 1.01, Ga95 1.86, Ti133 2.07", "Ti133": "O127 2.03, O129 2.07, O120 2.15, Cl136 2.24, Cl137 2.25, Cl135 2.26", "Cl134": "none"}, "bader_charges_e": {"H107": 0.61, "O120": -1.27, "O129": -1.3, "Ti133": 2.22, "Cl134": -0.7}, "gap_eV": {"r²SCAN+rVV10": 2.54, "HSE06-D3(BJ)": 3.21}, "dipole_e_Å": -2.21, "other_bonds_since_the_reactants": "O115–H121, H123–O131 and O127–Ti133 formed, and O120–H121 and O122–H123 parted"}, {"state": "intermediate 2", "is": "a minimum", "energy_eV": -1.7, "lengths_Å": {"H107–Cl134": 1.83, "Ti133–O129": 2.02, "O129–H107": 1.04, "Ti133–O120": 2.14, "Ti133–Cl134": 3.93}, "other_bonds_since_the_reactants": "O115–H121, H123–O131 and O127–Ti133 formed, and O120–H121 and O122–H123 parted"}, {"state": "saddle 2", "is": "a saddle", "energy_eV": -1.46, "lengths_Å": {"H107–Cl134": 1.32, "Ti133–O129": 1.82, "O129–H107": 1.89, "Ti133–O120": 2.15, "Ti133–Cl134": 3.93}, "angles_deg": {"O129–H107–Cl134": 171, "Ti133–Cl134–H107": 22, "H107–O129–Ti133": 96, "Cl134–Ti133–O129": 53}, "imaginary_wavenumber_per_cm": 47, "bonded_neighbours_Å": {"H107": "Cl134 1.32", "O120": "H130 0.97, Ga91 1.86, Ti133 2.15", "O129": "Ti133 1.82, Ga95 1.84", "Ti133": "O129 1.82, O127 2.10, O120 2.15, Cl135 2.28, Cl136 2.28, Cl137 2.38", "Cl134": "H107 1.32"}, "bader_charges_e": {"H107": 0.38, "O120": -1.27, "O129": -1.19, "Ti133": 2.23, "Cl134": -0.37}, "gap_eV": {"r²SCAN+rVV10": 2.8, "HSE06-D3(BJ)": 3.51}, "dipole_e_Å": -2.11, "other_bonds_since_the_reactants": "O115–H121, H123–O131 and O127–Ti133 formed, and O120–H121 and O122–H123 parted"}, {"state": "the path's end", "is": "a minimum", "energy_eV": -1.62, "lengths_Å": {"H107–Cl134": 1.33, "Ti133–O129": 1.77, "O129–H107": 3.03, "Ti133–O120": 2.17, "Ti133–Cl134": 4.26}, "bonded_neighbours_Å": {"H107": "Cl134 1.33", "O120": "H130 0.97, Ga91 1.86, Ti133 2.17", "O129": "Ti133 1.77, Ga95 1.82", "Ti133": "O129 1.77, O127 2.08, O120 2.17, Cl136 2.28, Cl135 2.35, Cl137 2.39", "Cl134": "H107 1.33"}, "bader_charges_e": {"H107": 0.38, "O120": -1.27, "O129": -1.15, "Ti133": 2.24, "Cl134": -0.39}, "gap_eV": {"r²SCAN+rVV10": 2.89, "HSE06-D3(BJ)": 3.61}, "dipole_e_Å": -2.12, "other_bonds_since_the_reactants": "O115–H121, H123–O131 and O127–Ti133 formed, and O120–H121 and O122–H123 parted"}, {"state": "the surface after the step", "is": "a minimum", "lengths_Å": {"Ti133–O129": 1.78, "Ti133–O120": 2.18}, "stiff_vibrations_per_cm": [1310, 1503, 1965, 2972, 3115, 3563, 3572, 3739], "bonded_neighbours_Å": {"O120": "H130 0.97, Ga91 1.86, Ti133 2.18", "O129": "Ti133 1.78, Ga95 1.82", "Ti133": "O129 1.78, O127 2.13, O120 2.18, Cl135 2.28, Cl136 2.29, Cl137 2.40"}, "bader_charges_e": {"O120": -1.27, "O129": -1.16, "Ti133": 2.23}, "gap_eV": {"r²SCAN+rVV10": 2.77, "HSE06-D3(BJ)": 3.49}, "band_edges_from_the_vacuum_eV": {"r²SCAN+rVV10": {"highest_filled": -7.82, "lowest_empty": -5.04}, "HSE06-D3(BJ)": {"highest_filled": -8.44, "lowest_empty": -4.95}}, "dipole_e_Å": -2.13, "other_bonds_since_the_reactants": "O115–H121, H123–O131 and O127–Ti133 formed, and O120–H121 and O122–H123 parted"}, {"state": "the leaving gas", "is": "a molecule of HCl", "lengths_Å": {"H107–Cl134": 1.28}, "stiff_vibrations_per_cm": [2969], "bonded_neighbours_Å": {"H107": "Cl134 1.28", "Cl134": "H107 1.28"}, "bader_charges_e": {"H107": 0.29, "Cl134": -0.29}, "homo_lumo_gap_eV": {"r²SCAN+rVV10": 7.77, "HSE06-D3(BJ)": 8.29}}]}, "structures": {"about": "Positions in Å of the reacting groups and the atoms that hold them, with the vacuum along +z. The slab is periodic in its plane, so two bonded atoms may be printed a cell apart. The minima and saddles are r²SCAN+rVV10's.", "the path's start": "Ga91 4.58 4.78 15.39; Ga95 7.36 6.34 15.44; H107 8.76 6.86 17.32; O120 4.48 5.17 17.15; O127 7.85 3.28 17.12; O129 7.79 6.55 17.36; H130 4.86 4.57 17.80; Ti133 7.47 6.56 19.29; Cl134 8.57 8.70 19.41; Cl135 5.69 7.58 20.11; Cl136 9.16 5.76 20.45; Cl137 6.38 4.54 19.48", "saddle 1": "Ga91 4.56 4.77 15.37; Ga95 7.32 6.31 15.40; H107 7.99 7.21 17.51; O120 4.45 5.12 17.14; O127 7.80 3.33 17.12; O129 7.42 6.42 17.37; H130 4.63 4.39 17.74; Ti133 7.22 6.12 19.33; Cl134 8.46 8.31 19.30; Cl135 5.67 7.23 20.41; Cl136 8.97 5.36 20.41; Cl137 6.11 4.17 19.54", "saddle 2": "Ga91 4.61 4.75 15.33; Ga95 7.33 6.33 15.41; H107 7.90 7.23 18.53; O120 4.80 4.73 17.18; O127 7.28 3.31 17.16; O129 7.20 6.06 17.23; H130 4.08 4.31 17.68; Ti133 6.56 4.83 18.41; Cl134 8.42 8.18 19.28; Cl135 5.46 6.33 19.72; Cl136 8.47 4.64 19.65; Cl137 5.52 2.99 19.50", "the path's end": "Ga91 4.61 4.76 15.34; Ga95 7.34 6.33 15.35; H107 7.47 7.66 19.67; O120 4.83 4.81 17.19; O127 7.28 3.29 17.17; O129 7.27 6.00 17.15; H130 4.16 4.35 17.71; Ti133 6.66 4.87 18.36; Cl134 8.48 8.51 19.59; Cl135 5.71 6.55 19.70; Cl136 8.55 4.66 19.63; Cl137 5.46 3.16 19.54"}, "notes_on_the_results": {"doubts": ["The path's start lies 1.12 eV above the adsorbed complex. No path up to it was converged, so a higher saddle may lie there. Or a much easier way may start from that complex.", "By the adsorbed complex, O113–H114, O113–H119, O117–H118 and O120–H130 parted too. The equation doesn't show that, and the energies include it.", "By the path's start, O120–H121 and O122–H123 parted too. The equation doesn't show that, and the energies include it.", "By saddle 1, H123–O131 formed too. The equation doesn't show that, and the energies include it.", "At saddle 1 none of the step's own bonds is clearly forming or breaking: each is either well beyond a bond's length or little changed by the unstable mode, in which H107 moves most. So it's either a very loose saddle or that of another motion on the way, such as a group's turning. Values that rest on it are this path's, and a better path may lie lower."]}, "run_times": ["search for the step's paths with the learned potential PET-MAD and D3(BJ), 2 runs (137 atoms): 14,961 to 19,993 s each on 16 vCPUs (AMD EPYC).", "first guesses at the step's saddles with the learned potential PET-MAD and D3(BJ), 2 runs (137 atoms): 352 to 532 s each on 16 vCPUs (AMD EPYC, Intel Xeon).", "searches for saddles and their ends with a learned potential, and not DFT, 6 runs (137 atoms): 43 to 848 s each on one shared H100.", "turning groups about their bonds, with no energies, 2 runs: 2 to 3 s each on 4 vCPUs (AMD EPYC).", "relaxations with a learned potential, and not DFT, 3 runs (135 to 137 atoms): 18 to 40 s each on one shared H100.", "checks of the proposed structures with the learned potential PET-MAD and D3(BJ), 3 runs (137 atoms): 32 to 788 s each on 8 vCPUs (AMD EPYC, Intel Xeon).", "r²SCAN+rVV10 relaxation in our DFT code, with the learned potential PET-MAD choosing the steps, 16 runs (132 to 137 atoms): 60 to 271 s each on 16 vCPUs (AMD EPYC, Intel Xeon).", "r²SCAN+rVV10 single point in our DFT code, with a search for lower electronic states, 30 runs (132 to 137 atoms): 161 to 823 s each on 16 vCPUs (AMD EPYC, AMD EPYC 9755, Intel Xeon).", "r²SCAN+rVV10 relaxation of a molecule in our DFT code, with the learned potential PET-MAD choosing the steps, 3 runs (2 to 5 atoms): 15 to 32 s each on 8 vCPUs (AMD EPYC, Intel Xeon).", "r²SCAN+rVV10 single point of a molecule in our DFT code, with a search for lower electronic states, 3 runs (2 to 5 atoms): 20 to 39 s each on 8 vCPUs (AMD EPYC, AMD EPYC 9755, Intel Xeon).", "r²SCAN+rVV10 search for saddles and their ends in our DFT code, with the learned potential PET-MAD choosing the steps, 4 runs (137 atoms): 9,739 to 25,680 s each on 16 vCPUs (Intel Xeon).", "search for the lowest product with the learned potential PET-MAD and D3(BJ) (137 atoms): 515 s on 16 vCPUs (Intel Xeon).", "relaxations with the learned potential PET-MAD and D3(BJ) (135 atoms): 343 s on 16 vCPUs (AMD EPYC).", "rev-vdW-DF2 single point in our DFT code, with a search for lower electronic states, 2 runs (132 to 135 atoms): 136 to 192 s each on 16 vCPUs (AMD EPYC, Intel Xeon).", "RPBE single point in our DFT code, with a search for lower electronic states, 2 runs (132 to 135 atoms): 100 to 112 s each on 16 vCPUs (AMD EPYC).", "HSE06-D3(BJ) single point in our DFT code, with a search for lower electronic states (135 atoms): 27 s on one H100.", "ωB97M-V single point in our DFT code, with a search for lower electronic states (135 atoms): 69 s on one H100.", "rev-vdW-DF2 single point of a molecule in our DFT code, with a search for lower electronic states, 3 runs (2 to 5 atoms): 16 to 21 s each on 8 vCPUs (AMD EPYC, Intel Xeon).", "RPBE single point of a molecule in our DFT code, with a search for lower electronic states, 3 runs (2 to 5 atoms): 7 to 13 s each on 8 vCPUs (AMD EPYC, Intel Xeon).", "HSE06-D3(BJ) single point of a molecule in our DFT code, with a search for lower electronic states, 3 runs (2 to 5 atoms): 13 to 30 s each on 8 vCPUs (AMD EPYC, AMD EPYC 9755).", "ωB97M-V single point of a molecule in our DFT code, with a search for lower electronic states, 3 runs (2 to 5 atoms): 31 to 73 s each on 8 vCPUs (AMD EPYC, Intel Xeon).", "HSE06-D3(BJ) single point in our DFT code, with a search for lower electronic states (132 atoms): 24 s on one H200.", "ωB97M-V single point in our DFT code, with a search for lower electronic states (132 atoms): 68 s on one H200.", "rev-vdW-DF2 single points on 6 structures in our DFT code, with a search for lower electronic states (137 atoms): 729 s on 16 vCPUs (AMD EPYC).", "RPBE single points on 6 structures in our DFT code, with a search for lower electronic states (137 atoms): 663 s on 16 vCPUs (AMD EPYC).", "HSE06-D3(BJ) single points on 6 structures in our DFT code, with a search for lower electronic states (137 atoms): 190 s on one H100.", "ωB97M-V single points on 6 structures in our DFT code, with a search for lower electronic states (137 atoms): 423 s on one H100.", "r²SCAN+rVV10 force constants by finite differences in our DFT code, 15 runs (132 to 137 atoms): 1,700 to 4,842 s each on 16 vCPUs (AMD EPYC, Intel Xeon).", "r²SCAN+rVV10 force constants by finite differences in our DFT code, 3 runs (2 to 5 atoms): 25 to 121 s each on 8 vCPUs (AMD EPYC, Intel Xeon).", "rev-vdW-DF2 single points on 7 structures in our DFT code, with a search for lower electronic states (137 atoms): 1,276 s on 16 vCPUs (AMD EPYC 9755).", "RPBE single points on 7 structures in our DFT code, with a search for lower electronic states (137 atoms): 701 s on 16 vCPUs (AMD EPYC).", "HSE06-D3(BJ) single points on 7 structures in our DFT code, with a search for lower electronic states (137 atoms): 183 s on one H100.", "ωB97M-V single points on 7 structures in our DFT code, with a search for lower electronic states (137 atoms): 521 s on one H100."]}